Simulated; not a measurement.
{"formula": "AgBr", "space_group": "Fm-3m", "property": "a first look at the mean thermal expansion and, from orthorhombic up, each axis's", "method": {"name": "quasi-harmonic phonons in a learned potential, starting from the crystal as relaxed in r²SCAN", "program": "the learned potential PET-OMAD", "settings": {"potential": "PET-OMAD"}, "run_in": "PET-OMAD", "by_quantity": ["bulk modulus: PET-OMAD, Reuss's bound at 300 K, on a structure that the potential relaxed and DFT didn't", "Grüneisen parameter, linear thermal expansion: PET-OMAD, quasi-harmonic to first order, on a structure that the potential relaxed and DFT didn't, at 300 K", "heat capacity: PET-OMAD, quasi-harmonic to first order, at constant pressure, on a structure that the potential relaxed and DFT didn't, at 300 K"], "in_general": "The potential, not DFT, relaxes the crystal, whose phonons are calculated with it pulled and pushed. Grüneisen's relation gives the expansion, at the volume of 0 K. A potential's phonons can change erratically with strain. Which axis expands most is often wrong. The potential gives the forces and stresses. Our own scripts relax the crystal and take its compliance and force constants by finite differences, phonopy interpolates those, and the scripts sum over the modes.", "caveats": ["This first-order formula was chosen here over the full quasi-harmonic one because it matched measured expansions better, and this crystal may have been among those compared."]}, "values": {"mean_linear_thermal_expansion_at_300_K_by_a_learned_potential_in_10⁻⁶/K": 30.9, "mean_linear_thermal_expansion_from_300_to_1000_K_by_a_learned_potential_in_10⁻⁶/K": null, "mean_Grüneisen_parameter_at_300_K_by_a_learned_potential": 2.56, "thermal_pressure_coefficient_at_300_K_by_a_learned_potential_in_MPa/K": 4.55, "Reuss_bulk_modulus_at_300_K_by_a_learned_potential_in_GPa": "44.2 (and 50.2 at 0 K without vibrations)", "heat_capacity_at_constant_pressure_at_300_K_by_a_learned_potential_in_J/(K·mol_of_atoms)": 26.4, "thermal_expansion_along_a_at_300_K_by_a_learned_potential_in_10⁻⁶/K": 30.9, "thermal_expansion_along_b_at_300_K_by_a_learned_potential_in_10⁻⁶/K": 30.9, "thermal_expansion_along_c_at_300_K_by_a_learned_potential_in_10⁻⁶/K": 30.9}, "structure": {"cell": {"a": 5.785}, "sites": [["Ag", "4a", 0, 0, 0], ["Br", "4b", 0.5, 0.5, 0.5]], "relaxed_in": "r²SCAN", "starting_structure": "a measured one from the Crystallography Open Database"}, "notes_on_the_results": {"notes": ["Thermal expansion, quasi-harmonic to first order, in the learned potential PET-OMAD, which learned PBEsol. The potential itself relaxed the crystal, to 22.86 Å³ per atom, and every value here is for that structure, which DFT didn't relax. The phonons are on a dense mesh, with the crystal pulled and pushed a little. It leaves out electrons, spins, defects, melting and other changes of phase, and any anharmonicity beyond the modes' shift with strain.", "At 300 K the mean linear coefficient is 30.9 × 10⁻⁶/K. The mean coefficient is 27.6 at 100 K, 30.3 at 200 K, 31.1 at 400 K and 31.2 at 500 K. By 700 K its mean length has changed by over 1.7%, beyond which this first-order theory isn't trusted. At face value, and if the crystal stays solid, it gives an average of 31.2 from 300 to 1000 K, which isn't counted as a result. The modes and the stiffness are kept as at 0 K, so a real crystal's coefficient usually rises further when hot.", "At 300 K the coefficient is the mean Grüneisen parameter, 2.56, times the heat capacity, 1.78 J/(K cm³), over three times the bulk modulus, 49.1 GPa by Reuss's bound, all at the volume that zero-point motion gives at 0 K. The first two multiply to the thermal pressure coefficient, by which the pressure rises at fixed volume: 4.55 MPa/K.", "The lowest third of the modes, at 35 cm⁻¹ on average and with 63% of their kinetic energy on Ag, have a Grüneisen parameter of 1.63, and add 6.6 × 10⁻⁶/K to the mean coefficient. For the middle third (74 cm⁻¹, 67% on Ag) those are 3.20 and 12.9, and for the highest (117 cm⁻¹, 80% on Br) 2.84 and 11.3.", "Zero-point motion changes the static crystal's volume by +0.56%, and warming to 300 K by a further +2.33%. That takes the bulk modulus from the static crystal's 50.2 GPa to 44.2. The heat capacity at 300 K is 24.6 J/(K·mol of atoms) at constant volume, and 26.4 at constant pressure."]}, "run_times": {"this_calculation": ["The learned potential PET-OMAD, relaxation (2 atoms): 10 s on 4 vCPUs (AMD EPYC).", "The learned potential PET-OMAD, relaxation, and quasi-harmonic phonons in supercells (2-atom unit cell): 18 s on 4 vCPUs (AMD EPYC).", "Together these used 1.9 vCPU-minutes."]}}